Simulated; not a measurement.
{"formula": "Cs2CuCmBr6", "space_group": "Fm-3m", "property": "effective masses", "method": {"name": "r²SCAN+rVV10 without spin–orbit coupling or phonons, as the bare bands' conductivity masses, averaged over each edge's carriers at 300 K", "program": "The DFT code and BoltzTraP2 26.3.1", "known_error": "We have no test on magnets or on bands as narrow as its electrons', whose masses depend strongly on the functional, and whose real carriers often hop as small polarons."}, "notes": ["The distance to the next band is the least at one k-point, among the states within 0.1 eV of the edge.", "The masses are averaged over magnetic domains.", "The moments are held in their order, which a real crystal may have lost at 300 K. Another order, even of nearly the same energy, can halve or double a heavy mass.", "Values are capped at 50 mₑ. A heavier mass is only rough, and the interpolation's noise can make it far too light.", "In reality an actinide's 5f bands are much changed by spin–orbit coupling and by correlation, which are left out, so the figures for any edge that is made of them are only a rough guide.", "The remaining notes are on the crystal's structure and ground state.", "Nearly all the compounds of Cm from which the hull is built are copies of like elements' compounds, so a missing competing phase is likelier than usual.", "r²SCAN binds monovalent Cu in halides too weakly against divalent Cu and the metal, by 0.3 to 0.5 eV for each Cu atom in our tests against measurement. So it makes the real CuCl, CuBr and CuI unstable, and halides with less Cu too stable.", "The gap of a halide in r²SCAN+rVV10 is typically 25 to 35% too narrow, by our tests.", "With spin–orbit coupling a gap in r²SCAN+rVV10 is usually too narrow, so it needn't be nearer the real one than the gap without.", "r²SCAN+rVV10 can choose the wrong magnetic order, or give one to a crystal that really has none."], "caution": "Some of these results are doubtful; see the notes after them.", "structure": {"cell": {"a": 10.969}, "sites": [["Cs", "8c", 0.25, 0.25, 0.25], ["Cu", "4a", 0, 0, 0], ["Cm", "4b", 0.5, 0.5, 0.5], ["Br", "24e", 0.2416, 0, 0]], "relaxed_in": "r²SCAN+rVV10", "starting_structure": "a guess, made by putting other elements into another crystal's structure, with its cell estimated from like compounds, by learned potentials and a fit to DFT's volumes"}, "values": {"electron_mass_mₑ": "over 50", "electron_density_of_states_mass_mₑ": 23, "effective_density_of_conduction_states_at_300_K_per_cm3": 2.7e+21, "distance_to_the_next_conduction_band_of_its_spin_eV": 0.11, "hole_mass_mₑ": 1.4, "hole_density_of_states_mass_mₑ": 4.3, "effective_density_of_valence_states_at_300_K_per_cm3": 2.2e+20, "distance_to_the_next_valence_band_of_its_spin_eV": 0.0}, "ground_state": {"method": "r²SCAN+rVV10", "program": "dft", "energy_above_hull_meV_per_atom": 29, "magnetic_order": "antiferromagnetic"}, "notes_on_the_results": {"notes": ["Electrons: 2000 mₑ in all directions. Their density-of-states mass, with all bands and valleys, is 22.6 mₑ. At the edge's own wavevector, the next band of its spin lies 0.14 eV higher. Among the states within 0.1 eV of the edge, that vertical distance falls to about 0.11 eV.", "HSE06 puts a band edge in another valley, so the masses may differ from these.", "The gap of these bands, 1.80 eV, is well under HSE06's, 3.69, so their edges may be other states than the real ones, or have other shapes.", "The magnetic cell is twice as large as the crystal's primitive cell. That folds the bands, so the next band can be the same one, brought from another wavevector.", "A check of the slopes at some points suggests that the interpolation makes the electrons about 12% too heavy.", "The remaining notes are on the crystal's structure and ground state.", "The spins lie 7.8 Å or more apart and hardly couple, so they would be paramagnetic at all but the lowest temperatures."]}, "run_times": {"this_property": ["r²SCAN+rVV10 single point with band energies, 7 runs (20 atoms, 64 k-points, spin-polarised): from 47 s (bands at 1 k-point) to 12 min (bands at 245 k-points) on 16 vCPUs (Intel Xeon), summing to 26 min.", "BoltzTraP2, band interpolation and Boltzmann transport (20 atoms, 22 bands, 347 irreducible k-points): 9 s on 4 vCPUs (Intel Xeon).", "Together these used 6.9 vCPU-hours."]}}